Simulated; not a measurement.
{"film": "organosilicate glass (SiCOH) with one methyl group to three Si", "guest": "Tl", "method": "Plane-wave PAW DFT in our DFT code, at Γ, in fixed periodic cells with one added atom of the guest. Many starts were proposed by a learned potential, and r²SCAN found every structure here, with a cutoff of 330 eV, coarse grids and a held total spin. Energies are single points at those structures, with a free spin and the program's search for lower electronic states, in r²SCAN, r²SCAN+rVV10 and PBEsol at 570 eV, and in HSE06 and DD-PBE0 at 510 eV. (The cutoffs are smooth, and the program's warnings quote their upper ends, 10% higher.) Another method may prefer another site, spin or path than r²SCAN's. DD-PBE0 is PBE0 with 1/ε∞ of exact exchange, here 0.48. A full shell with a wide gap was tested for a magnetic state only in r²SCAN. There is no spin–orbit coupling, and no thermal or zero-point term. A cell's highest filled and lowest empty Kohn–Sham levels are given where they lie at the guest, shifted for its images, which can put them outside the gap.", "cells": "The film is modelled by 5 periodic cells, with no surface, which were chosen from 12 for a low energy and a wide gap. Each was built from chosen groups, with no dangling bond, by Wooten, Winer and Weaire's bond switching on our own rough springs, at a chosen 1.72 g/cm³, so its chemistry is assumed, and a deposited film has more defects. The learned potential PET-MAD-S 1.6 then relaxed each, with or without a brief anneal, and kept whichever of 60 or more local disturbances lowered it, and r²SCAN+rVV10 relaxed it to zero stress. This record uses 3 of them.", "check_against_measurements": "We found no measured energy of solution or charge level to check these against. Ten ions' bonds in silica, two silicate glasses and As₂Se₃ were a mean of 3.7% from those in X-ray absorption, and mostly too long, which missed our mark of 3%. The measured ions have compensating charges nearby, which these lack, and six are in a glass of another composition.", "known_errors": "Cells scatter by a median 0.14 eV, and in 10 trials another seed's first search moved the stablest energy by a mean of 0.15 eV (each about 6% of a typical one), and at worst by 0.65 eV. In cells four times as large, 9 energies at charge +1 moved by a mean of 0.02 eV (about 1%), 16 at +2 by 0.10 eV (2%), and 10 at higher charges by 0.25 eV (5%), and at worst by 0.53 eV. About a tenth of charged sites have a potential that is centred away from the guest, and can be further off. VASP's r²SCAN, at the same structures, differed from 21 energies of solution by a mean of 0.04 eV (1.5%). A search twice as hard found a site over 0.1 eV lower for 16 of 81 charges, and ended that much higher for 3. Real films have rarer and deeper sites, and other defects, than a few small cells do, and their density may differ.", "film_alone": {"atoms_in_a_cell": {"Si": 30, "C": 10, "O": 55, "H": 30}, "density_g_per_cm3": 1.79, "r²SCAN_permittivity_at_Γ_as_a_median_of_three_cells": {"static": 3.27, "optical": 2.07}, "gap_at_Γ_eV": {"r²SCAN": 6.36, "r²SCAN+rVV10": 6.22, "PBEsol": 5.68, "HSE06": 7.25, "DD-PBE0": 10.12}}, "definitions": "An energy of solution is that of moving one atom from its own crystal (hcp Tl, relaxed in each semilocal method on a dense mesh), or from the vacuum, to the lowest site found in a cell. Any electrons go to or from the middle of that method's gap. A real contact sets another Fermi level, and each eV higher adds the charge × 1 eV, so a negative energy needn't mean that the metal dissolves. A charge is the whole cell's, and needn't be the guest's oxidation state. Its images are corrected by Kumagai and Oba's scheme. Charges from 0 to +2 were tried. A learned potential relaxed over 100 starts in a cell, in its voids and its bonds, and at each charge r²SCAN relaxed the lowest few and some others. The guest replaces no atom, so a slow reaction with the film could end lower. A charge has values only if r²SCAN leaves no loose electron, hole or spin in the film in at least half of the cells, though the film's own bonds may take up or give a pair of electrons. A level under 0 or over the gap lies in a band. Two of the film's atoms count as bonded up to 0.33 Å over their covalent radii's sum, unless both are Si, Ge, B or P and they share two or more N, O or C neighbours. A bond is listed as broken or made only if their distance also changes by over 0.5 Å, and a metal's contacts with metals, Si or Ge aren't listed.", "stablest_charge_at_mid-gap": {"r²SCAN": "+1", "r²SCAN+rVV10": "+1", "PBEsol": "+1", "HSE06": "+1", "DD-PBE0": "+1"}, "its_mean_energy_of_solution_eV": {"from_its_crystal": {"r²SCAN": 0.31, "r²SCAN+rVV10": 0.2, "PBEsol": 0.54}, "from_the_free_atom": {"r²SCAN": -1.77, "r²SCAN+rVV10": -2.15, "PBEsol": -1.85, "HSE06": -1.78, "DD-PBE0": -2.05}}, "references'_moments_μB": {"the_free_atom": 1.0}, "mean_charge_levels_over_the_valence_edge_eV": {"r²SCAN": {"+2/+1": -0.78, "+1/0": 4.62}, "r²SCAN+rVV10": {"+2/+1": -0.75, "+1/0": 4.62}, "PBEsol": {"+2/+1": -1.07, "+1/0": 4.38}, "HSE06": {"+2/+1": -0.15, "+1/0": 5.34}, "DD-PBE0": {"+2/+1": 1.52, "+1/0": 7.08}}, "methods_agree_on": {"the_stablest_charge": true, "the_sign_from_its_crystal": true, "the_sign_from_the_free_atom": true}, "by_charge": {"0": {"mean_from_its_crystal_eV": {"r²SCAN": 1.75, "r²SCAN+rVV10": 1.7, "PBEsol": 2.07}, "mean_from_the_free_atom_eV": {"r²SCAN": -0.33, "r²SCAN+rVV10": -0.65, "PBEsol": -0.31, "HSE06": -0.06, "DD-PBE0": -0.03}, "r²SCAN_lowest_sites": {"cell 1": {"from_its_crystal_eV": 1.76, "film's_bonds_changed": "none", "neighbours_Å": "none (the nearest is H at 3.01)", "guest's_Bader_charge_e": 0.12, "cell's_moment_μB": 1.0, "guest's_Hirshfeld_moment_μB": 0.68, "highest_filled_level": {"over_the_film's_valence_edge_eV": 5.15, "share_on_the_guest": 0.55}, "atoms_within_3.6_Å_of_the_guest_xyz": "H 2.49 1.52 0.74; O -0.33 -2.87 -1.13; H 1.86 2.46 -0.62; O -2.47 2.05 0.05; H 1.55 -2.10 1.86; H 1.23 -1.00 -3.10; C 2.43 2.52 0.31; O -3.53 -0.25 -0.53"}, "cell 2": {"from_its_crystal_eV": 1.81, "film's_bonds_changed": "none", "neighbours_Å": "none (the nearest is H at 2.73)", "guest's_Bader_charge_e": 0.15, "cell's_moment_μB": 1.0, "guest's_Hirshfeld_moment_μB": 0.63, "highest_filled_level": {"over_the_film's_valence_edge_eV": 5.26, "share_on_the_guest": 0.54}, "atoms_within_3.6_Å_of_the_guest_xyz": "H -2.27 -1.09 -1.05; O 0.42 1.59 2.41; H -0.55 -1.09 -2.85; H 0.69 -2.19 -2.23; O -2.99 1.34 0.52; H 2.47 -2.22 0.44; O 2.21 0.37 -2.59; O 2.19 2.48 -0.93; C 0.33 -1.66 -3.12; O 2.40 -0.08 2.67; C -3.20 -0.70 -1.46"}, "cell 3": {"from_its_crystal_eV": 1.68, "film's_bonds_changed": "none", "neighbours_Å": "none (the nearest is O at 3.08)", "guest's_Bader_charge_e": 0.11, "cell's_moment_μB": 1.0, "guest's_Hirshfeld_moment_μB": 0.72, "highest_filled_level": {"over_the_film's_valence_edge_eV": 5.14, "share_on_the_guest": 0.61}, "lowest_empty_level": {"over_the_film's_valence_edge_eV": 5.93, "share_on_the_guest": 0.62}, "atoms_within_3.6_Å_of_the_guest_xyz": "O 2.88 -0.41 -1.02; O 1.36 -2.46 -1.68; H -1.01 -0.22 3.44"}}}, "+1": {"mean_from_its_crystal_eV": {"r²SCAN": 0.31, "r²SCAN+rVV10": 0.2, "PBEsol": 0.54}, "mean_from_the_free_atom_eV": {"r²SCAN": -1.77, "r²SCAN+rVV10": -2.15, "PBEsol": -1.85, "HSE06": -1.78, "DD-PBE0": -2.05}, "r²SCAN_lowest_sites": {"cell 1": {"from_its_crystal_eV": 0.25, "charge_correction_in_that_eV": 0.5, "film's_bonds_changed": "none", "neighbours_Å": "none (the nearest is O at 2.79)", "guest's_Bader_charge_e": 0.88, "cell's_moment_μB": 0, "lowest_empty_level": {"over_the_film's_valence_edge_eV": 4.39, "share_on_the_guest": 0.57}, "atoms_within_3.6_Å_of_the_guest_xyz": "O 2.06 -0.34 -1.85; O -1.58 -2.40 0.54; O 0.42 -1.98 2.12; O 0.86 2.89 0.33; H -2.82 -0.36 -1.38; H -1.79 -1.49 -2.28; H -1.47 2.06 2.28; Si 2.62 -1.82 -1.48; O 1.95 2.22 -1.93; O 3.05 -1.77 0.08; C -2.75 -1.38 -1.77; O 1.37 -2.82 -1.68"}, "cell 2": {"from_its_crystal_eV": 0.31, "charge_correction_in_that_eV": 0.46, "film's_bonds_changed": "none", "neighbours_Å": "none (the nearest is O at 2.85)", "guest's_Bader_charge_e": 0.86, "cell's_moment_μB": 0, "lowest_empty_level": {"over_the_film's_valence_edge_eV": 4.81, "share_on_the_guest": 0.5}, "atoms_within_3.6_Å_of_the_guest_xyz": "O -1.99 -1.76 1.03; O 1.16 -2.56 0.49; O 2.24 -0.52 1.71; O -0.74 -0.59 -2.80; H -0.84 2.92 0.03; H -2.54 1.37 -1.17; O 1.55 1.96 1.88; Si 2.81 1.01 1.59; O 1.83 -0.51 -2.79; O 3.20 1.27 0.03; H -1.44 2.65 1.68; Si 2.54 -2.04 1.18; O -2.67 -1.65 -1.50; Si -2.33 -2.67 -0.30; C -0.83 3.30 1.06"}, "cell 3": {"from_its_crystal_eV": 0.36, "charge_correction_in_that_eV": 0.5, "film's_bonds_changed": "none", "neighbours_Å": "none (the nearest is O at 2.76)", "guest's_Bader_charge_e": 0.87, "cell's_moment_μB": 0, "lowest_empty_level": {"over_the_film's_valence_edge_eV": 4.56, "share_on_the_guest": 0.54}, "atoms_within_3.6_Å_of_the_guest_xyz": "O -0.95 1.01 2.38; O 1.54 0.48 2.39; O -0.31 2.98 -0.43; O 0.91 1.76 -2.47; H 2.33 -2.05 0.67; O 2.88 0.99 -0.96; O -3.03 0.37 1.01; H 1.04 -2.54 1.79; O 1.80 -0.66 -2.78; Si 2.27 0.86 -2.48; Si 0.45 1.48 3.11; C 2.08 -2.24 1.72; Si -2.46 1.51 2.03"}}}, "+2": {"mean_from_its_crystal_eV": {"r²SCAN": 4.27, "r²SCAN+rVV10": 4.06, "PBEsol": 4.44}, "mean_from_the_free_atom_eV": {"r²SCAN": 2.18, "r²SCAN+rVV10": 1.71, "PBEsol": 2.06, "HSE06": 2.0, "DD-PBE0": 1.49}, "r²SCAN_lowest_sites": {"cell 1": {"from_its_crystal_eV": 4.45, "charge_correction_in_that_eV": 1.66, "film's_bonds_changed": "none", "neighbours_Å": "none (the nearest is O at 2.77)", "guest's_Bader_charge_e": 0.88, "cell's_moment_μB": 1.0, "atoms_within_3.6_Å_of_the_guest_xyz": "O 1.96 -0.46 -1.91; O 0.35 -2.03 2.09; O 0.75 2.83 0.30; O -1.65 -2.45 0.50; H -2.95 -0.28 -1.33; H -1.91 -1.36 -2.28; H -1.53 1.92 2.31; O 1.85 2.10 -1.94; O 2.97 -1.81 0.06; Si 2.53 -1.92 -1.49; C -2.86 -1.28 -1.75; O 1.29 -2.93 -1.64"}, "cell 2": {"from_its_crystal_eV": 3.87, "charge_correction_in_that_eV": 1.42, "film's_bonds_changed": {"broken": {"Si–C": 1}, "made": {"Si–O": 1}}, "neighbours_Å": "C 2.75", "guest's_Bader_charge_e": 0.84, "cell's_moment_μB": 1.0, "guest's_Hirshfeld_moment_μB": 0.16, "highest_filled_level": {"over_the_film's_valence_edge_eV": -0.72, "share_on_the_guest": 0.2}, "lowest_empty_level": {"over_the_film's_valence_edge_eV": 2.0, "share_on_the_guest": 0.23}, "atoms_within_3.6_Å_of_the_guest_xyz": "C 0.90 -2.49 0.74; O 1.98 1.77 -0.79; O 0.35 0.73 2.74; H -2.29 -1.76 -0.84; H 0.87 -2.27 1.80; H 1.85 -2.43 0.23; H 0.10 -3.07 0.31; O -3.03 0.65 0.65; O 2.13 -0.37 -2.33; O -1.15 2.59 1.61; H -0.32 -2.26 -2.47; O -2.69 1.25 -1.89; Si -0.93 1.74 2.95"}, "cell 3": {"from_its_crystal_eV": 4.48, "charge_correction_in_that_eV": 1.68, "film's_bonds_changed": {"broken": {"C–H": 1}, "made": {"O–H": 1}}, "neighbours_Å": "none (the nearest is O at 2.83)", "guest's_Bader_charge_e": 0.86, "cell's_moment_μB": 1.0, "guest's_Hirshfeld_moment_μB": 0.07, "highest_filled_level": {"over_the_film's_valence_edge_eV": -0.79, "share_on_the_guest": 0.07}, "lowest_empty_level": {"over_the_film's_valence_edge_eV": 2.04, "share_on_the_guest": 0.12}, "atoms_within_3.6_Å_of_the_guest_xyz": "O -1.81 -0.56 2.11; O 0.95 2.69 -0.19; H -2.52 -0.06 -1.44; H -1.38 0.78 -2.53; O 2.66 1.03 -1.27; H 0.51 -2.86 -1.13; C -0.36 -2.60 -1.73; O 0.59 -0.09 3.11; H -1.30 -2.66 -1.19; O -1.64 2.77 -0.13; C -2.39 0.81 -2.10; Si -0.67 -1.14 3.13; O -0.12 -2.54 2.51"}}}}, "notes_on_the_results": {"doubts": ["At charge +2 in cell 1, in r²SCAN, r²SCAN+rVV10, PBEsol, HSE06 and DD-PBE0, a hole lies in the film, or in a new bond between its anions."]}, "run_times": ["the guest's starting places, by geometry alone, 3 runs: 13 to 15 s each on 4 vCPUs (AMD EPYC 9755).", "relaxations with a learned potential, and not DFT, 18 runs (126 atoms): 5 to 40 s each on one shared H100.", "relaxations at each charge, in r²SCAN at the searches' cutoff, in our DFT code, 3 runs (126 atoms): 66 to 101 s each on one H100.", "single points in r²SCAN, then r²SCAN+rVV10, then PBEsol, with the search for lower states, in our DFT code, 12 runs (125 to 126 atoms): 50 to 354 s each on 8 vCPUs (AMD EPYC, AMD EPYC 9755, Intel Xeon).", "single points in HSE06, then DD-PBE0, with the search for lower states, in our DFT code, 3 runs (125 atoms): 14 to 23 s each on one H200.", "single points in HSE06, then DD-PBE0, with the search for lower states, in our DFT code, 9 runs (126 atoms): 16 to 82 s each on one H100.", "relaxations of the film with the guest taken out, in r²SCAN at the searches' cutoff, in our DFT code, 3 runs (125 atoms): 138 to 231 s each on 4 vCPUs (AMD EPYC 9755).", "single points in r²SCAN, with the search for lower states, in our DFT code, 2 runs (125 atoms): 56 to 86 s each on 8 vCPUs (AMD EPYC 9755).", "the free atom in r²SCAN, in our DFT code (1 atoms): 1,729 s on 8 vCPUs (Intel Xeon).", "the free atom in r²SCAN+rVV10, in our DFT code (1 atoms): 663 s on 8 vCPUs (AMD EPYC).", "the free atom in PBEsol, in our DFT code (1 atoms): 1,357 s on 8 vCPUs (Intel Xeon).", "the free atom in HSE06, in our DFT code (1 atoms): 475 s on 8 vCPUs (Intel Xeon).", "the free atom in DD-PBE0, in our DFT code (1 atoms): 707 s on 8 vCPUs (Intel Xeon).", "the guest's own crystal, relaxed in r²SCAN, in our DFT code (2 atoms): 27 s on 8 vCPUs (AMD EPYC).", "the guest's own crystal, relaxed in r²SCAN+rVV10, in our DFT code (2 atoms): 35 s on 8 vCPUs (Intel Xeon).", "the guest's own crystal, relaxed in PBEsol, in our DFT code (2 atoms): 21 s on 8 vCPUs (Intel Xeon)."]}